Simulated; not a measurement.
{"formula": "CrIr3", "space_group": "Pm-3m", "property": "Bader charges", "method": {"name": "r²SCAN, with Bader's analysis of the density", "program": "our DFT code", "known_error": "In our tests on over 100 crystals, our DFT code's and VASP's mean charges of an element differed by 0.01 e in the median, and by about 0.3 e at most, in perchlorates, where our DFT code's match a calculation with all the electrons."}, "notes": ["A Bader charge is not an oxidation state: in a salt it's usually smaller, and in an alloy it also counts how the atoms share the space.", "Our own script averages the atoms' charges, and gives any maximum of the density on a bond between two like atoms of a non-metal or metalloid to those atoms.", "Electrons between the atoms, as in an electride, count as an atom's unless the density has a maximum there.", "The values leave out spin–orbit coupling.", "The remaining notes are on the crystal's structure and ground state.", "r²SCAN can give a metal moments that are too large, or that the real one lacks, and can choose the wrong order."], "structure": {"cell": {"a": 3.806}, "sites": [["Cr", "1a", 0, 0, 0], ["Ir", "3c", 0, 0.5, 0.5]], "relaxed_in": "r²SCAN", "starting_structure": "a calculated one from the Materials Project"}, "values": {"mean_charges_e": {"Cr": 1.14, "Ir": -0.38}, "mean_basin_volumes_Å3": {"Cr": 8.8, "Ir": 15.5}}, "ground_state": {"method": "r²SCAN", "program": "our DFT code", "energy_above_hull_meV_per_atom": 0, "magnetic_order": "ferromagnetic"}, "run_times": {"this_property": ["Our DFT code, r²SCAN single point with Bader charges (4 atoms, 4,000 k-points, spin-polarised): 48 s on 4 vCPUs (Intel Xeon)."]}}